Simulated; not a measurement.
{"step": "Ir(EtCp)(cod)* → Ir(cyclo[CCH2CH2CHCHCH2CH2CH])(EtCp)* + H*", "abbreviations": {"EtCp": "ethylcyclopentadienyl, C7H9", "cod": "1,5-cyclooctadiene, C8H12"}, "face": "Ir(211)", "about": "Part of a network of reactions for the thermal atomic layer deposition of Ir on itself. The slab was cut from the crystal at rev-vdW-DF2's lattice (a = 3.859 Å), and is 8.5 Å thick, with its lowest 50% of atoms held. It has (111) terraces three atoms wide, between (100) steps. In rev-vdW-DF2's tests of this slab with Cl, CO and an adatom, a finer k-mesh than the energies' moved an energy of adsorption by up to 0.008 eV (0.4%), a wider cell (where the site was the same) by 0.009 eV (0.5%), and more held layers by 0.02 eV (1.2%), where the percentages are of those energies' mean size.", "method": "Plane-wave PAW DFT in our DFT code. rev-vdW-DF2 made the structures and vibrations, from starts that learned potentials proposed, and r²SCAN+rVV10, optB88-vdW and RPBE are single points on those structures. optB88-vdW is close kin to rev-vdW-DF2, so their agreement shows little, and RPBE has no dispersion, so it binds large fragments too weakly. A star marks what is adsorbed. Each fragment is alone in its cell on a clean face, where a film that grows is crowded and rough. Energies are electronic, with no zero-point energy unless they say so. The slab is Ir120, with its lowest 60 atoms held, in a cell of 1.82 nm² by 30 Å, with a dipole correction. Its k-mesh is 2×2 shifted for structures and 2×2 shifted for energies, which are extrapolated from a Gaussian smearing of 0.2 eV. Each energy had a search for lower electronic states. rev-vdW-DF2's also tested for a magnet, and the other methods have spin only where it found one. Wavenumbers are with the slab held still, so by the reduced mass the stretch of a bond to one of its atoms is too low, by up to about half where that atom is much the lighter. Reactants and products are each at their lowest found, and apart, from runs that aren't among those timed here. For a metal complex that any cycle doses, a whole silane, H2, O2, O3 and N2O, that is only among the forms in which it lands from the gas. Free molecules and solids were relaxed in rev-vdW-DF2 too, in cells and meshes of their own, and each method has one cutoff for them and the slab. Atoms count as bonded within 1.22 times the sum of their covalent radii plus 0.1 Å, and hollows of different stacking aren't told apart.", "search": "The learned potential PET-MAD began 18 scans and 40 guesses with the bonds half made, and refined the lowest, which it also tried at 24 other places. Another learned potential climbed from 32 copies of the lowest tops. A second search began from a low pose of Ir(EtCp)(cod)* that DFT had relaxed. DFT tried 3 of the lowest paths, and a lower one may exist. Moves between sites and conformers are taken to be faster than the step. One calculator jumped between all these structures, which is the likely cause of any warning on its trajectory's energy.", "known_errors": ["Against 15 barriers of small molecules on Ru, Rh, Ir and NiAl, derived from measurements (three are those of functionals that match molecular beams, one of them RPBE), the mean absolute error was 0.41 eV (46% of the mean size) in rev-vdW-DF2, 0.50 (55%) in r²SCAN+rVV10, 0.35 (39%) in optB88-vdW and 0.16 (18%) in RPBE. On average rev-vdW-DF2 put the 7 from the gas 0.56 eV (77%) too low, the 5 splittings on the surface 0.29 eV (31%) too low and the 3 recombinations 0.28 eV (22%) too high. In rev-vdW-DF2, 29 differences between them of over 0.2 eV (0.87 on average) were 58% off, and 86% had the right sign. So rev-vdW-DF2 missed our pass mark (0.2 eV and 25%, with differences under 50% off and 85% right in sign). RPBE met it. Trends between faces are barely tested. No measured case had a halogen, a precursor or a large ligand, or was on Mo or a silicide.", "In all 26 whole reactions that were checked against tabulated enthalpies (of metal halides, carbonyls and RuO₄), all four methods put the way from the gaseous precursor to the film too far uphill, by a mean 1.6 to 1.9 eV a molecule (47% to 57% of the mean size). Their spread doesn't show this error, and how it's shared among the steps is unknown.", "A random 162 steps were searched again on PET-MAD alone, about three times as hard and from another seed. In rev-vdW-DF2 its top was over 0.1 eV lower (about 14% of a typical barrier) in 24, and that much higher in 11. Only 10 of the lower ones were converged saddles that lead to the products, and those were at most 0.5 eV lower.", "As a test of the program alone, VASP made r²SCAN+rVV10 single points on the same structures for 1099 steps of smaller fragments without spin. Its barriers differed from our DFT code's by a mean 0.004 eV (0.6% of their mean size), and by at most 0.03."], "outcome": "The top is a saddle that was converged on DFT's forces, with a negative curvature along its mode. DFT relaxations from its two sides gave the structures before and after it. Those could stop at 0.05 eV/Å, so either may be a shelf and no true minimum.", "top_above_the_reactants_eV": {"rev-vdW-DF2": 0.26, "r²SCAN+rVV10": 0.27, "optB88-vdW": 0.3, "RPBE": -0.08, "range": "0.38 eV, 167% of their mean size (0.04 eV without RPBE)"}, "top_above_the_free_molecule_eV": {"rev-vdW-DF2": -4.09, "r²SCAN+rVV10": -4.87, "optB88-vdW": -3.86, "RPBE": -0.7, "range": "4.17 eV, 123% of their mean size (1.01 eV without RPBE)", "signs": "agree"}, "reaction_energy_eV": {"rev-vdW-DF2": -1.52, "r²SCAN+rVV10": -1.72, "optB88-vdW": -1.38, "RPBE": -1.8, "range": "0.42 eV, 26% of their mean size (0.34 eV without RPBE)", "signs": "agree"}, "rates": {"about": "By transition-state theory, at kT/h over the highest in free energy of the top and the two sides, with no tunnelling, diffusion or count of equivalent paths. Where two fragments meet, a constant is per site, and is to be multiplied by both coverages. The adsorbate's atoms vibrate harmonically on a rigid slab, with imaginary modes and those under 50 cm⁻¹ raised to that, which understates the entropy of what is loosely bound.", "°C": [200, 300, 400], "forward": {"rev-vdW-DF2_zero_point_change_to_the_top_eV": -0.15, "rev-vdW-DF2_prefactor_over_the_top_at_300_°C_per_s": "1.3e+13", "log10_rate_constant_per_s": {"rev-vdW-DF2": [11.9, 12.2, 12.4], "r²SCAN+rVV10": [11.7, 12.1, 12.3], "optB88-vdW": [11.4, 11.8, 12.1], "RPBE": [13.0, 13.1, 13.1], "range": [1.6, 1.3, 1.0], "range_without_RPBE": [0.5, 0.4, 0.3]}}, "backward": {"rev-vdW-DF2_zero_point_change_to_the_top_eV": 0.06, "rev-vdW-DF2_prefactor_over_the_top_at_300_°C_per_s": "6.8e+12", "log10_rate_constant_per_s": {"rev-vdW-DF2": [-6.7, -3.3, -0.9], "r²SCAN+rVV10": [-9.1, -5.2, -2.5], "optB88-vdW": [-5.8, -2.5, -0.2], "RPBE": [-8.6, -4.9, -2.2], "range": [3.3, 2.7, 2.3], "range_without_RPBE": [3.3, 2.7, 2.3]}}, "from_the_gas": {"about": "Of an ideal gas that is trapped at every collision, and then either leaves or takes this step, on 15 sites a nm².", "collisions_per_site_and_s_at_10_Pa": [4100.0, 3700.0, 3400.0], "log10_chance_per_collision": {"rev-vdW-DF2": [0.0, 0.0, 0.0], "r²SCAN+rVV10": [0.0, 0.0, 0.0], "optB88-vdW": [0.0, 0.0, 0.0], "RPBE": [-0.5, -1.5, -2.3], "range": [0.5, 1.5, 2.3], "range_without_RPBE": [0.0, 0.0, 0.0]}}}, "in_rev-vdW-DF2": {"apart": {"Ir(EtCp)(cod)*": "Ir to 5 Ir; C to 1 Ir (×5)", "Ir(cyclo[CCH2CH2CHCHCH2CH2CH])(EtCp)*": "Ir to 5 Ir; C to 1 Ir (×4); C to 2 Ir (×2); H to 1 Ir", "H*": "H to 2 Ir"}, "along_the_path": {"before": {"eV_against_the_top_on_the_structures_mesh": -0.06, "parting_C28–H29_Å": 1.16, "bonded": "Ir to 5 Ir; C to 1 Ir (×6)"}, "top": {"eV_against_the_top_on_the_structures_mesh": 0.0, "parting_C28–H29_Å": 1.4, "bonded": "Ir to 5 Ir; C to 1 Ir (×6); H to 1 Ir"}, "after": {"eV_against_the_top_on_the_structures_mesh": -0.4, "parting_C28–H29_Å": 2.19, "bonded": "Ir to 5 Ir; C to 1 Ir (×6); H to 2 Ir"}}, "at_the_top": {"bonds_to_the_slab_Å": {"Ir1–Ir(s)": [2.65, 2.7, 2.77, 2.86, 2.87], "C9–Ir(s)": [2.16], "C10–Ir(s)": [2.21], "C12–Ir(s)": [2.16], "C14–Ir(s)": [2.12], "C20–Ir(s)": [2.15], "C28–Ir(s)": [2.1], "H29–Ir(s)": [1.8]}, "own_bonds_Å": {"C2–C6": 1.53, "C6–H7": 1.15, "C6–C9": 1.51, "C9–C10": 1.46, "C10–C12": 1.48, "C12–C14": 1.52, "Ir1–C16": 2.37, "C9–C16": 1.54, "C14–C16": 1.52, "Ir1–C18": 2.16, "C18–C20": 1.5, "C20–C22": 1.52, "C22–C25": 1.55, "Ir1–C28": 2.29, "C25–C28": 1.53, "C28–H29": 1.4, "Ir1–C30": 2.15, "C28–C30": 1.45, "C30–C32": 1.52, "C18–C35": 1.56, "C32–C35": 1.55}, "bader_charge_e": -0.2, "bader_charges_e": {"Ir1": 0.31, "C2": 0.03, "C6": 0.04, "C9": -0.08, "C10": -0.11, "C12": -0.1, "C14": -0.09, "C16": -0.11, "C18": -0.08, "C20": -0.1, "C22": 0.04, "C25": 0.04, "C28": -0.23, "C30": -0.07, "C32": 0.05, "C35": 0.03}, "work_function_eV": {"clean": 5.53, "with_it": 4.37}, "d_band_centre_of_the_bonded_atoms_when_clean_eV": -2.08, "largest_move_of_a_slab_atom_Å": 0.15, "wavenumbers_cm-1": "713i 65 78 88 90 106 118 138 149 157 176 209 227 241 258 264 269 295 327 351 362 405 421 434 462 469 518 540 563 569 586 594 663 691 711 736 762 771 774 803 815 818 832 853 858 877 900 909 924 942 944 949 965 982 997 1005 1006 1021 1033 1042 1070 1100 1112 1135 1146 1168 1175 1176 1184 1192 1206 1218 1235 1249 1261 1285 1290 1293 1301 1322 1330 1331 1363 1409 1419 1428 1433 1443 1448 1449 1459 2403 2888 2904 2904 2906 2936 2943 2946 2948 2956 2969 2976 2980 2987 3002 3003 3006 3015 3016 3090", "structure_Å": "Ir1 0.00 0.00 1.00; C2 5.27 0.50 3.18; H3 5.24 1.20 4.03; H4 5.72 -0.44 3.54; H5 5.94 0.91 2.41; C6 3.88 0.24 2.63; H7 3.91 -0.67 1.93; H8 3.22 -0.16 3.43; C9 3.18 1.39 1.96; C10 3.67 2.76 2.08; H11 4.58 3.03 2.63; C12 2.59 3.73 1.82; H13 2.43 4.56 2.53; C14 1.40 2.88 1.42; H15 0.42 3.31 1.66; C16 1.64 1.46 1.89; H17 1.31 1.33 2.93; C18 -1.02 0.94 2.65; H19 -0.75 2.00 2.56; C20 -2.47 0.80 2.27; H21 -3.05 1.72 2.48; C22 -3.18 -0.41 2.86; H23 -4.10 -0.62 2.29; H24 -3.51 -0.16 3.89; C25 -2.30 -1.68 2.94; H26 -2.93 -2.55 2.71; H27 -1.95 -1.82 3.97; C28 -1.09 -1.75 2.01; H29 -1.07 -2.98 1.35; C30 0.25 -1.51 2.50; H31 1.06 -2.18 2.19; C32 0.35 -0.90 3.89; H33 1.40 -0.65 4.08; H34 0.08 -1.65 4.67; C35 -0.54 0.37 4.01; H36 -1.42 0.16 4.65; H37 0.02 1.15 4.54; Ir(s) -0.23 1.16 -1.37; Ir(s) 0.35 -1.56 -1.38; Ir(s) 2.19 0.20 -0.69; Ir(s) -2.45 0.73 0.12; Ir(s) -1.84 -1.99 0.07; Ir(s) 4.07 1.95 0.06; Ir(s) 3.47 4.68 0.09; Ir(s) 1.65 2.92 -0.69"}}, "notes": ["Whatever has over nine atoms other than H is in a wider cell than the rest. Each energy is taken against its own cell's clean slab.", "In RPBE the top lies below the reactants or the products, so the barrier is only the rise to the higher of those."], "doubts": ["Some of these results are doubtful; see the notes after them."], "notes_on_the_results": {"doubts": ["Ir(EtCp)(cod)* has a ring that lies on the slab, and holds its Ir by only one carbon, so it's well on the way to splitting.", "Ir(cyclo[CCH2CH2CHCHCH2CH2CH])(EtCp)* has a ring that lies on the slab, and holds its Ir by only one carbon, so it's well on the way to splitting."]}, "run_times": ["a search for a fragment's poses with the learned potential PET-MAD (157 atoms): 911 s on 16 vCPUs (AMD EPYC).", "a search for a step's saddles with the learned potential PET-MAD, 2 runs (157 atoms): 1,654 to 2,912 s each on 16 vCPUs (AMD EPYC, Intel Xeon).", "rev-vdW-DF2 search for a saddle and its ends in our DFT code, with the learned potential PET-MAD choosing the steps, 2 runs (157 atoms): 1,584 to 4,181 s each on 16 vCPUs (AMD EPYC, Intel Xeon).", "rev-vdW-DF2 relaxation of a slab in our DFT code (120 atoms): 117 s on 16 vCPUs (AMD EPYC).", "rev-vdW-DF2 single point on a slab in our DFT code, with a search for lower electronic states, 3 runs (120 to 157 atoms): 68 to 895 s each on 16 vCPUs (AMD EPYC, Intel Xeon).", "r²SCAN+rVV10 single point on a slab in our DFT code, with a search for lower electronic states, 2 runs (120 to 157 atoms): 256 to 458 s each on 16 vCPUs (AMD EPYC).", "optB88-vdW single point on a slab in our DFT code, with a search for lower electronic states, 2 runs (120 to 157 atoms): 85 to 259 s each on 16 vCPUs (AMD EPYC, Intel Xeon).", "RPBE single point on a slab in our DFT code, with a search for lower electronic states, 2 runs (120 to 157 atoms): 68 to 118 s each on 16 vCPUs (AMD EPYC).", "searches for saddles and their ends with a learned potential, and not DFT (157 atoms): 31 s on one shared H100.", "rev-vdW-DF2 force constants of an adsorbate by finite differences in our DFT code, 7 runs (157 atoms): 1,652 to 4,188 s each on 16 vCPUs (AMD EPYC, Intel Xeon)."]}